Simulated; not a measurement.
{"formula": "Cs3AgCu2Cl8", "space_group": "C2/m", "property": "relaxed structure and formation energy", "method": {"name": "r²SCAN+rVV10", "program": "dft"}, "notes": ["A learned potential took the relaxation's first steps, and DFT finished it. No distortion of lower symmetry was looked for, except any that an order of spins or orbitals brings, so the crystal may be unstable against one.", "The hull is built from a list of measured and predicted phases of these elements, in the same method. Most of those were relaxed by a learned potential and then loosely by DFT, which in a few left the potential's cell as it was.", "In our tests the cohesive energies of 22 transition metals missed by 0.4 eV per atom on average, and a compound carries its elements' errors in proportion.", "A label such as Cs1 counts that element's sites, in the structure's order.", "The formation energy is relative to bcc Cs, fcc Ag, fcc Cu and Cl₂ molecules.", "Our list of phases has no other structure of this formula, so none was compared.", "r²SCAN binds monovalent Cu in halides too weakly against divalent Cu and the metal, by 0.3 to 0.5 eV for each Cu atom in our tests against measurement. So it makes the real CuCl, CuBr and CuI unstable, and halides with less Cu too stable.", "Its gap is called direct or indirect in the zone of the magnetic cell, which is twice as large as the crystal's primitive cell and folds its bands.", "Without a U, the gap in r²SCAN+rVV10 of a compound with moments on an open d shell can be several times too narrow.", "r²SCAN+rVV10 can choose the wrong magnetic order, or give one to a crystal that really has none."], "caution": "Some of these results are doubtful; see the notes after them.", "values": {"formation_energy_eV_per_atom": -1.451, "energy_above_hull_meV_per_atom": 39, "cohesive_energy_eV_per_atom": 3.18, "band_gap_eV": 0.13, "gap_is_direct": false, "least_direct_gap_eV": 0.14, "density_g_per_cm3": 3.74, "volume_Å3_per_atom": 29.13, "magnetic_order": "antiferromagnetic", "kind_of_order_is_decided_in_this_method": false, "net_moment_μB_per_formula_unit": 0.0, "dimensions_of_bonding": 3, "is_polar": false, "nearest_neighbours_Å": {"Cu–Cl": 2.16, "Ag–Cl": 2.6, "Cs–Cl": 3.3}, "neighbours": {"Cs1": "12 Cl (6 at 3.68 to 3.70 and 6 at 4.16 to 4.32 Å)", "Cs2": "12 Cl at 3.58 to 3.98 Å", "Cs3 and Cs4": "10 Cl at 3.30 to 3.59 Å", "Ag": "6 Cl (2 at 2.60, 3 at 2.64 and 1 at 2.71 Å) [AgCl₆ octahedron, angles 83 to 96°]", "Cu1 and Cu2": "4 Cl at 2.16 to 2.31 Å [CuCl₄ tetrahedron, angles 101 to 129°]", "Cl1 and Cl4": "1 Cu at 2.16 to 2.17 Å and 4 Cs (1 at 3.30 to 3.33 and 3 at 3.95 to 4.32 Å)", "Cl2, Cl3, Cl5 and Cl6": "1 Cu at 2.23 to 2.31 Å, 1 Ag at 2.60 to 2.71 Å (Cu–Cl–Ag 166 to 170°) and 4 Cs at 3.49 to 3.70 Å"}, "shortest_distances_of_other_pairs_Å": {"Cs–Cu": 3.91}, "lowest_mixture_of_other_formulas": [{"formula": "Cs2CuCl4", "space_group": "Cmce", "share_of_atoms": 0.5, "formation_energy_eV_per_atom": -1.732, "structure_is_by_analogy": true}, {"formula": "CsCuCl3", "space_group": "P6_122", "share_of_atoms": 0.357, "formation_energy_eV_per_atom": -1.479, "structure_is_from": "the Materials Project"}, {"formula": "AgCl", "space_group": "Fm-3m", "share_of_atoms": 0.143, "formation_energy_eV_per_atom": -0.673, "structure_is_from": "the Materials Project"}], "energy_above_that_mixture_meV_per_atom": 39}, "structure": {"cell": {"a": 22.242, "b": 7.082, "c": 12.267, "beta": 122.42}, "sites": [["Cs", "2a", 0, 0, 0], ["Cs", "2d", 0, 0.5, 0.5], ["Cs", "4i", 0.1829, 0, 0.5177], ["Cs", "4i", 0.3164, 0, 0.9804], ["Ag", "4i", 0.2544, 0, 0.2552], ["Cu", "4i", 0.1061, 0, 0.7802], ["Cu", "4i", 0.3912, 0, 0.7238], ["Cl", "4i", 0.0073, 0, 0.3589], ["Cl", "4i", 0.164, 0, 0.9957], ["Cl", "4i", 0.3415, 0, 0.5086], ["Cl", "4i", 0.4931, 0, 0.1717], ["Cl", "8j", 0.1598, 0.2516, 0.7459], ["Cl", "8j", 0.1635, 0.2473, 0.247]], "relaxed_in": "r²SCAN+rVV10", "before_relaxation": {"source": "a calculated one from the Alexandria database", "space_group": "P-3m1", "cell": {"a": 7.293, "c": 9.598}, "sites": [["Cs", "1a", 0, 0, 0], ["Cs", "2d", "1/3", "2/3", 0.3537], ["Ag", "1b", 0, 0, 0.5], ["Cu", "2d", "1/3", "2/3", 0.7701], ["Cl", "2d", "1/3", "2/3", 0.9983], ["Cl", "6i", 0.1669, 0.8331, 0.6702]]}}, "notes_on_the_results": {"notes": ["The crystal's relaxation began in space group P-3m1 with 14 atoms in the primitive cell, and didn't keep that symmetry.", "Through its 6 Cl, Ag shares corners with 6 Cu. Through its 4 Cl, each Cu shares corners with 3 Ag. That count leaves out Cs.", "The Cs₂CuCl₄ in the mixture lies 13 meV per atom below a measured form, which is in space group Pnma (COD 4124510).", "The magnetic order is undecided, since the lowest states are too close to rank with confidence.", "Against the structure on which the magnetic orders were first compared, the lowest one's relaxation strains the crystal by up to 1.1% and shifts atoms by up to 0.22 Å."], "on_the_method": {"known_error": "On compounds with a large volume per atom in our tests, it missed measured formation enthalpies by 0.06 eV per atom and volumes by 1.7% on average. Its competing phases and elements may have used any of our builds. Put on one zero, their energies agreed within 0.13 meV per atom in nine of ten, but about one magnetic run in fifty ended in another state."}}, "run_times": {"relaxation_and_ground_state": ["The learned potential PET-MAD, first guess at the structure, which DFT may not use (14 atoms): 13 s on 4 vCPUs (Intel Xeon).", "r²SCAN+rVV10 single point, 2 runs (14 atoms): 17 s (100 k-points, light settings) and 31 s (36 k-points, spin-polarised) on 4 vCPUs (Intel Xeon).", "r²SCAN+rVV10 single point, 21 runs (spin-polarised): from 10 s (14 atoms, 100 k-points, light settings) to 4.3 min (56 atoms, 96 k-points) on 16 vCPUs, summing to 20 min.", "r²SCAN+rVV10 relaxation, 2 runs (spin-polarised): 19 s (14 atoms, 108 k-points, 4 steps) and 8.0 min (56 atoms, 36 k-points, 10 steps) on 16 vCPUs (Intel Xeon).", "r²SCAN+rVV10 single point, 5 runs (56 atoms, spin-polarised): from 3.7 min (96 k-points) to 17 min (80 k-points) on 16 vCPUs (Intel Xeon), summing to 38 min.", "r²SCAN+rVV10 relaxation (56 atoms, 36 k-points, spin-polarised, 6 steps): 15 min on 16 vCPUs (Intel Xeon).", "r²SCAN+rVV10 single point with band energies, 3 runs (56 atoms, 96 k-points, spin-polarised): from 3.6 min (bands at 15 k-points) to 10 min (bands at 54 k-points) on 16 vCPUs (Intel Xeon), summing to 19 min.", "Together these used 27 vCPU-hours."]}}